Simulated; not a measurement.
{"property": "core-level binding energies and their shifts (XPS)", "surface": "amorphous InGaZnO₄ with 6.9 OH per nm²", "species": "SiH(NMe2)3 (tris(dimethylamino)silane), adsorbed whole. 1 of its N is bonded to 1 Ga of the surface; its Si is bonded to 1 O of the surface. It accepts 1 hydrogen bond.", "structure_from": "r²SCAN+rVV10 in our DFT code relaxed it, after a search with a learned potential. It's the lowest structure found in which the adsorbate stays whole, but the search also met a lower product of a reaction. In that functional it lies at -1.23 eV from the clean slab and the free adsorbate.", "series": ["Core levels after adsorption of the dimethylaminosilanes on amorphous InGaZnO₄ with 6.9 OH per nm², changing the number of amino groups", "Core levels after adsorption of SiH(NMe2)3 on hydroxylated amorphous oxides, changing the oxide"], "slab": "The slab was cut from a glass that the learned potential PET-MAD-S 1.6 quenched from the melt, and that r²SCAN+rVV10 relaxed to zero stress. Its lower part is held, and carries three split water molecules. That potential placed the water, and annealed the slab, and r²SCAN+rVV10 then chose among several forms. Here its cell has 55 O, 12 Zn, 12 In, 12 Ga, 33 H, Si, 6 C and 3 N in all, on 1.16 nm², which makes 0.86 of the added species per nm². This is one patch of 1.2 nm² of one glass, whose sites differ from each other and from other patches'. The clean face is metastable, as a rearranged form of a slab of 105 atoms lies about 0.4 eV lower in r²SCAN+rVV10.", "definition": "A binding energy is the energy that takes one electron out of that atom's core shell, with the other electrons relaxed and the nuclei held, as in the main line of an X-ray photoelectron spectrum (XPS). It counts from the clean face's vacuum level, with the substrate's own lines held where they are on the clean face, as spectra are aligned in practice. A measured spectrum counts from the sample's Fermi level, and so lies several eV lower, so it's the distances between the lines here, the substrate's included, that compare with one. A shift is this line less the other, so that a positive one is a higher binding energy. Its initial-state part is the change in the depth of the shell's Kohn–Sham level without a hole, and its final-state part is the rest, which is negative where the hole is better screened. Satellites, multiplets and vibrations are left out.", "method": "Plane-wave PAW DFT in VASP 6.6.1, in r²SCAN, HSE06 and PBEsol, all on that one structure, with a cutoff of 450 eV, real-space projectors, Gaussian smearing of 0.05 eV, the Γ point, and the Coulomb kernel cut off across the vacuum. The PAW files are O, Zn, In_d, Ga_d, H, Si_GW, C and N_GW. Each energy is the difference of two self-consistent total energies, with and without the hole (ΔSCF). The hole is spherical and has no spin, and the rest of the core is frozen. The runs have no spin. The electron leaves the slab. Our own classical correction turns the thin slab, with a hole in every cell, into a thick solid with one hole. It treats the hole as a charge in a layered dielectric (after Komsa and Pasquarello, Phys. Rev. Lett. 110, 095505, 2013), whose permittivity is the slab's own answer to a field in r²SCAN. With a hole the bands' fillings are held, with few or no empty bands, so VASP's warnings of too few bands and of their order are expected. The energy is minimised until a step gains under 3 meV, or for at most 16 steps (twice, if those still gain over 30), in PBEsol from the ground state's orbitals, and then in each other functional from the last one's. That aims at the state which grows out of the ground state, though where the hole pulls an empty level down, electrons can drift into it. Charges are Bader's, from critic2, and count the hole's own. They're only a rough guide to a shift, since a hole makes its atom's basin swell, and the border between two atoms of one element moves easily. So a species' gain of Bader electrons overstates what the hole draws from the slab, most of all where its atom is bonded to the surface. A bond here is a distance within about 0.4 Å of the sum of two covalent radii.", "scale": "The calculation gives only differences, so each functional is made to match one measured line of each element, which no shift depends on: Si 2p3/2 at 107.1 eV in SiH4 gas (our estimate from the 107.3 eV that Ozaki et al., 2016 give for Si 2p, which we take for the doublet's centre); N 1s at 405.52 eV in NH3 gas (as given by Jana and Herbert, 2023); C 1s at 290.84 eV in CH4 gas (as given by Wang and Chong, 2025); O 1s at 539.9 eV in H2O gas (as given by Ozaki et al., 2016); Ga 2p3/2 at 1116.4 eV from the Fermi level in gallium (as given by the X-Ray Data Booklet), with HSE06 made to match r²SCAN on GaMe3 gas instead; In 3d5/2 at 443.9 eV from the Fermi level in indium (as given by the X-Ray Data Booklet), with HSE06 made to match r²SCAN on InMe3 gas instead; Zn 2p3/2 at 1021.8 eV from the Fermi level in zinc (as given by the X-Ray Data Booklet), with HSE06 made to match r²SCAN on ZnMe2 gas instead. ", "known_errors": "Our lab check was on OH, water and small molecules on oxides, half of them on TiO₂. r²SCAN missed 14 measured shifts between two lines of one element in one sample by 0.30 eV on average, or 11% of their mean size (HSE06 by 0.31 eV and PBEsol by 0.29 eV), and by 1.1 at most, and had the right sign in 14 of the 14 of 0.2 eV or more. It missed 4 distances between lines of unlike elements by 0.34 eV on average, or 0.16% (HSE06 by 0.26 eV and PBEsol by 0.53 eV), and by 0.5 at most. That met our own marks. It had no case like this one, with such a species on this sort of substrate, so these values' errors may be larger. The scale of Ga, In and Zn is set in a metallic crystal, and carries over to other materials less well. On such scales r²SCAN's binding energies of gases were off from measurements by -0.1 to +0.1 eV for Sn, -1.2 to -0.3 eV for Ti, -1.1 to -0.3 eV for Cr, +0.3 to +0.4 eV for Fe and +0.2 to +0.9 eV for Co (at most 0.3%), and no other element was tested. A distance between such a line and another element's has that error too, and shifts between like compounds should be surer. On the molecules by which we chose the PAW files, r²SCAN's shifts differed on average from those of all-electron PySCF, whose whole core relaxes, by 0.18 eV for Si (7%; 6 molecules; 0.11 eV in the final-state part alone), 0.04 eV for N (1%; 8 molecules; 0.02 eV in the final-state part alone), 0.05 eV for C (1%; 10 molecules; 0.03 eV in the final-state part alone), 0.03 eV for O (2%; 8 molecules; 0.05 eV in the final-state part alone), 0.04 eV for Ga (2%; 4 molecules; 0.29 eV in the final-state part alone), 0.04 eV for In (2%; 3 molecules; 0.08 eV in the final-state part alone) and 0.14 eV for Zn (6%; 3 molecules; 0.29 eV in the final-state part alone). In tests on a few insulators and semiconductors, a line moved by 0.03 eV on average and 0.16 at most with the holes twice as far apart, at the same coverage (21 holes, in PBEsol); by 0.03 eV on average and 0.10 at most with a thicker slab (9 holes, in PBEsol); by 0.01 eV on average and 0.08 at most with a finer k-mesh (15 holes, in PBEsol); by 0.03 eV on average and 0.13 at most with a cutoff of 600 eV and exact projectors (9 holes, in r²SCAN). Between our thin slabs of one compound, the distance of the substrate's own lines from each other varies by up to about 0.4 eV (0.7 in SrTiO₃). No shift of a surface species from a free molecule was checked against measurements, and such a one also has the error of the face's vacuum level. The lines are for this coverage, and include the field of the species in the other cells. In three PBEsol tests outside metals, a quarter of the coverage moved a line by 0.14 to 0.37 eV, or 14 to 27% of the species' change to the vacuum level. A line also depends on its structure: bonds 0.02 Å shorter moved one molecule's Hf 4f by 0.22 eV.", "substrate": {"about": "Its own lines are of a hole on one atom near the clean slab's middle, which is only 5 Å under its outermost atoms, moved by their initial-state shifts to the mean of that element's atoms there.", "binding_energy_eV": {"In 3d5/2": {"r²SCAN": 448.97, "HSE06": 449.05, "PBEsol": 448.82}, "Ga 2p3/2": {"r²SCAN": 1121.72, "HSE06": 1121.84, "PBEsol": 1121.49}, "Zn 2p3/2": {"r²SCAN": 1025.85, "HSE06": 1025.97, "PBEsol": 1025.75}, "O 1s": {"r²SCAN": 534.55, "HSE06": 534.54, "PBEsol": 534.64}}, "standard_deviation_of_those_atoms'_levels_in_r²SCAN_eV": {"In": 0.35, "Ga": 0.36, "Zn": 0.21, "O": 0.43}, "electronic_permittivity_in_the_slab's_middle_in_r²SCAN": 4.0, "change_of_the_vacuum_level_from_the_clean_face's_in_r²SCAN_eV": -0.43}, "lines": [{"line": "Si 2p3/2", "atom": "Si1", "which_is": "Si in SiH(NMe2)3, bonded to H and 3 N, and to O of the surface", "atoms_like_it_with_itself": 1, "bond_lengths_ang": {"H": [1.49], "N": [1.77, 1.78, 1.89], "surface O": [1.92]}, "height_over_the_clean_face's_outermost_heavy_atom_ang": 0.5, "binding_energy_eV": {"r²SCAN": 106.07, "HSE06": 106.18, "PBEsol": 105.88}, "shifts": [{"from": "free SiH(NMe2)3's Si bonded to H and 3 N", "eV": {"r²SCAN": -0.09, "HSE06": -0.02, "PBEsol": -0.21}, "initial-state_part_in_r²SCAN_eV": 1.1, "final-state_part_in_r²SCAN_eV": -1.19}], "in_r²SCAN": {"bader_charge_without_and_with_the_hole_e": [2.98, 2.66], "species'_gain_of_bader_electrons_with_the_hole": 0.24, "correction_for_the_hole's_images_already_included_eV": 3.04}}, {"line": "N 1s", "atom": "N2", "which_is": "N in SiH(NMe2)3, bonded to 2 C and Si, and to Ga of the surface", "atoms_like_it_with_itself": 1, "bond_lengths_ang": {"C": [1.47, 1.48], "Si": [1.89], "surface Ga": [2.04]}, "height_over_the_clean_face's_outermost_heavy_atom_ang": 1.0, "binding_energy_eV": {"r²SCAN": 404.1, "HSE06": 404.21, "PBEsol": 404.18}, "shifts": [{"from": "free SiH(NMe2)3's N bonded to 2 C and Si", "eV": {"r²SCAN": 0.37, "HSE06": 0.44, "PBEsol": 0.28}, "initial-state_part_in_r²SCAN_eV": 1.68, "final-state_part_in_r²SCAN_eV": -1.31}], "in_r²SCAN": {"bader_charge_without_and_with_the_hole_e": [-1.44, -1.29], "species'_gain_of_bader_electrons_with_the_hole": 0.22, "correction_for_the_hole's_images_already_included_eV": 3.07}}, {"line": "C 1s", "atom": "C3", "which_is": "C in SiH(NMe2)3, bonded to 3 H and N", "atoms_like_it_with_itself": 6, "bond_lengths_ang": {"H": [1.09, 1.09, 1.1], "N": [1.47]}, "height_over_the_clean_face's_outermost_heavy_atom_ang": 1.6, "binding_energy_eV": {"r²SCAN": 290.33, "HSE06": 290.38, "PBEsol": 290.25}, "shifts": [{"from": "free SiH(NMe2)3's C bonded to 3 H and N", "eV": {"r²SCAN": -0.8, "HSE06": -0.76, "PBEsol": -0.86}, "initial-state_part_in_r²SCAN_eV": 0.21, "final-state_part_in_r²SCAN_eV": -1.01}], "in_r²SCAN": {"bader_charge_without_and_with_the_hole_e": [0.28, -0.77], "species'_gain_of_bader_electrons_with_the_hole": 0.11, "range_of_the_like_atoms'_initial-state_shifts_from_this_one_eV": [-0.21, 0.53], "correction_for_the_hole's_images_already_included_eV": 3.13}}, {"line": "N 1s", "atom": "N4", "which_is": "N in SiH(NMe2)3, bonded to 2 C and Si", "atoms_like_it_with_itself": 1, "bond_lengths_ang": {"C": [1.44, 1.44], "Si": [1.78]}, "height_over_the_clean_face's_outermost_heavy_atom_ang": 1.9, "binding_energy_eV": {"r²SCAN": 402.72, "HSE06": 402.79, "PBEsol": 402.85}, "shifts": [{"from": "free SiH(NMe2)3's N bonded to 2 C and Si", "eV": {"r²SCAN": -1.03, "HSE06": -1.01, "PBEsol": -1.07}, "initial-state_part_in_r²SCAN_eV": -0.1, "final-state_part_in_r²SCAN_eV": -0.93}], "in_r²SCAN": {"bader_charge_without_and_with_the_hole_e": [-1.49, -1.31], "species'_gain_of_bader_electrons_with_the_hole": 0.12, "correction_for_the_hole's_images_already_included_eV": 3.21}}, {"line": "N 1s", "atom": "N5", "which_is": "N in SiH(NMe2)3, bonded to 2 C and Si", "atoms_like_it_with_itself": 1, "bond_lengths_ang": {"C": [1.47, 1.47], "Si": [1.77]}, "hydrogen_bonds": ["accepted from O, 1.87 Å from the H"], "height_over_the_clean_face's_outermost_heavy_atom_ang": 0.6, "binding_energy_eV": {"r²SCAN": 403.3, "HSE06": 403.36, "PBEsol": 403.4}, "shifts": [{"from": "free SiH(NMe2)3's N bonded to 2 C and Si", "eV": {"r²SCAN": -0.46, "HSE06": -0.44, "PBEsol": -0.52}, "initial-state_part_in_r²SCAN_eV": 0.77, "final-state_part_in_r²SCAN_eV": -1.23}], "in_r²SCAN": {"bader_charge_without_and_with_the_hole_e": [-1.5, -1.32], "species'_gain_of_bader_electrons_with_the_hole": 0.14, "correction_for_the_hole's_images_already_included_eV": 3.04}}, {"line": "O 1s", "atom": "O6", "which_is": "surface O bonded to H and Ga, and to Si of the species", "atoms_like_it_with_itself": 1, "bond_lengths_ang": {"H": [0.97], "Ga": [1.97], "species Si": [1.92]}, "height_over_the_clean_face's_outermost_heavy_atom_ang": -1.1, "binding_energy_eV": {"r²SCAN": 536.42, "HSE06": 536.41, "PBEsol": 536.36}, "shifts": [{"from": "the substrate's own line", "eV": {"r²SCAN": 1.87, "HSE06": 1.87, "PBEsol": 1.72}, "initial-state_part_in_r²SCAN_eV": 0.63, "final-state_part_in_r²SCAN_eV": 1.24}], "in_r²SCAN": {"bader_charge_without_and_with_the_hole_e": [-1.38, null], "correction_for_the_hole's_images_already_included_eV": 2.86}}, {"line": "Ga 2p3/2", "atom": "Ga7", "which_is": "surface Ga bonded to 4 O, and to N of the species", "atoms_like_it_with_itself": 1, "bond_lengths_ang": {"O": [1.85, 1.88, 1.95, 1.97], "species N": [2.04]}, "height_over_the_clean_face's_outermost_heavy_atom_ang": -0.9, "binding_energy_eV": {"r²SCAN": 1121.9, "HSE06": 1122.04, "PBEsol": 1121.69}, "shifts": [{"from": "the substrate's own line", "eV": {"r²SCAN": 0.18, "HSE06": 0.2, "PBEsol": 0.2}, "initial-state_part_in_r²SCAN_eV": -0.08, "final-state_part_in_r²SCAN_eV": 0.26}], "in_r²SCAN": {"bader_charge_without_and_with_the_hole_e": [1.9, 2.27], "correction_for_the_hole's_images_already_included_eV": 2.86}}], "agreement_of_the_functionals": {"shifts_whose_sign_they_agree_on": 6, "shifts_whose_sign_they_disagree_on": 0, "other_shifts_within_0.1_eV_of_zero_in_one_or_more": 1, "their_mean_span": "0.11 eV, or 16% of the shifts' mean size"}, "clean_face's_top_atoms'_binding_energies_in_r²SCAN_eV": ["O bonded to H, Ga and In, 2.7 Å deep: 535.99", "O bonded to H, Ga and In, 0.3 Å deep: 537.20", "Ga bonded to 4 O, 2.0 Å deep: 1121.90", "Ga bonded to 4 O, 2.5 Å deep: 1122.23", "O bonded to H and Ga, 0.0 Å deep: 536.09", "O bonded to H and Ga, 0.4 Å deep: 536.46", "O bonded to H and 2 Zn, 1.8 Å deep: 536.45", "O bonded to H, In and Zn, 0.5 Å deep: 535.83", "Ga bonded to 5 O, 1.8 Å deep: 1122.26"], "structure": {"about": "In Å, with z along the outward normal. The atoms with lines are numbered, and the rest of the species and the slab's nearest atoms follow.", "cell_ang": [[10.829, 0.0, 0.0], [0.318, 10.751, 0.0], [0.0, 0.0, 26.0]], "atoms": ["Si1 0.00 0.00 0.00", "N2 1.30 1.28 0.47", "C3 -2.58 -0.19 1.15", "N4 0.15 -1.04 1.43", "N5 -1.73 0.38 0.10", "O6 0.10 1.07 -1.59", "Ga7 1.96 1.66 -1.42", "H 0.62 -1.07 -0.83", "C 0.42 -2.45 1.36", "C -0.08 -0.62 2.79", "H 1.30 -2.73 1.96", "H 0.61 -2.75 0.32", "H -0.42 -3.06 1.73", "H -0.31 0.44 2.84", "H 0.80 -0.81 3.43", "H -0.93 -1.16 3.26", "C -2.38 1.59 -0.42", "H -2.24 -1.18 1.43", "H -3.61 -0.26 0.76", "H -2.62 0.44 2.05", "H -3.37 1.35 -0.81", "H -1.79 2.05 -1.21", "H -2.52 2.34 0.38", "C 2.38 0.81 1.35", "C 0.76 2.56 0.98", "H 2.68 -0.20 1.06", "H 2.06 0.78 2.39", "H 3.24 1.48 1.26", "H 1.56 3.30 1.06", "H 0.00 2.96 0.30", "H 0.32 2.43 1.97", "H -0.19 0.73 -2.45", "O 1.80 3.38 -2.07", "H -2.46 -0.86 -1.09", "O 2.67 0.29 -2.49", "O 3.86 2.01 -1.09", "H 4.76 -0.40 -0.04", "O 0.13 -1.72 -3.11", "H -2.99 4.21 -1.51", "O -0.85 4.81 -1.12", "O 5.29 -0.40 -0.84", "Ga 1.94 -1.30 -3.01", "H 6.21 2.61 -2.75", "H 2.91 5.46 0.08", "Zn 3.76 3.79 -1.67", "O -2.78 -1.53 -1.75", "O -3.55 4.04 -2.28", "Ga 4.57 0.70 -2.28", "O 5.70 1.92 -3.21", "Ga 0.43 4.56 -2.39", "H -0.97 5.75 -0.92", "O 0.71 1.04 -4.80", "Zn -2.38 3.94 -3.86", "O -0.46 3.74 -3.80", "O 3.58 5.49 -0.62"]}, "run_times": ["the ground state of a slab in VASP, in PBEsol and then r²SCAN and then HSE06, with its answer to a field (134 atoms): 2,463 s on 16 vCPUs (AMD EPYC).", "a core hole of a slab in VASP, in PBEsol and then r²SCAN and then HSE06, 7 runs (134 atoms): 1,158 to 1,555 s each on 16 vCPUs (AMD EPYC, Intel Xeon)."]}